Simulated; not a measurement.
{"formula": "ErTaO4", "space_group": "P2/c", "property": "electronic permittivity and Born charges", "method": {"name": "HSE06 perturbation theory, with the ions held, on the structure from r²SCAN", "program": "our DFT code", "known_error": "In our tests of HSE06 on 19 crystals without moments, the electronic permittivity was typically 2% from the measured one, and at worst 35% too low, but no tested crystal had 4f in the core."}, "notes": ["The indices and the reflectance, at normal incidence, hold well below the gap and above the vibrations, and the polarisability is by Clausius and Mossotti's relation. A single permittivity is a mean over directions, and the single index and the reflectance follow from the mean electronic permittivity. The principal indices are listed lowest first, and the birefringence is their spread.", "Tensors have x along a and y in the plane of a and b, and a Born tensor is that of the atom at its site's listed position, with a row for each direction of the field. An element's sites are numbered in the structure's order.", "The structure's stability wasn't tested in HSE06.", "The values leave out spin–orbit coupling.", "The remaining notes are on the crystal's structure and ground state.", "Er is calculated as trivalent, with its 4f electrons held in the core, so their moment and levels are left out. Its PAW file is pslibrary's, regenerated with an added f projector that was set by agreement with VASP.", "The gap in r²SCAN is usually too narrow, but the 4f levels that are left out, above all Pr's and Tb's, can really lie inside a wide gap, and make the real one narrower still.", "The ground state's values with spin–orbit coupling are our DFT code's without it, plus the changes that VASP finds in r²SCAN, since our DFT code can't add it with our PAW files that hold 4f electrons in the core."], "values": {"electronic_permittivity": 4.11, "refractive_index": 2.03, "principal_refractive_indices": [1.997, 2.009, 2.078], "birefringence": 0.081, "reflectance_below_the_gap": 0.115, "electronic_polarisability_Å3_per_formula_unit": 8.73, "electronic_permittivity_tensor": [[4.23, 0, 0.15], [0, 4.04, 0], [0.15, 0, 4.08]], "born_charges_e": [{"site": "Er", "mean": 4.14, "tensor": [[4.56, 0, 0.13], [0, 3.82, 0], [0.16, 0, 4.03]]}, {"site": "Ta", "mean": 5.54, "tensor": [[5.56, 0, 0.39], [0, 5.58, 0], [0.46, 0, 5.48]]}, {"site": "O1", "mean": -2.44, "tensor": [[-2.56, -1.02, -0.81], [-1.1, -2.58, -0.33], [-0.88, -0.31, -2.18]]}, {"site": "O2", "mean": -2.4, "tensor": [[-2.5, 0.1, 0.55], [0.03, -2.12, -0.51], [0.58, -0.49, -2.58]]}]}, "structure": {"cell": {"a": 5.077, "b": 5.405, "c": 5.265, "beta": 96.34}, "sites": [["Er", "2e", 0, 0.2344, 0.25], ["Ta", "2f", 0.5, 0.6978, 0.25], ["O", "4g", 0.2495, 0.0802, 0.596], ["O", "4g", 0.2655, 0.4375, 0.9913]], "relaxed_in": "r²SCAN", "starting_structure": "a calculated one from the Materials Project"}, "ground_state": {"method": "r²SCAN", "program": "our DFT code", "energy_above_hull_meV_per_atom": 0, "magnetic_order_without_4f_moments": "none"}, "notes_on_the_results": {"notes": ["The field's first k-mesh was too coarse, so HSE06's response is from a finer one."]}, "run_times": {"this_property": ["Our DFT code, HSE06 single point (12 atoms, 3×3×3 k-mesh): 30 s on 16 vCPUs (AMD EPYC).", "Our DFT code, HSE06 DFPT permittivity and Born charges with their ground state, 2 runs (12 atoms): 4.5 min (3×3×3 k-mesh) and 7.5 min (72 k-points) on 16 vCPUs (AMD EPYC).", "Together these used 3.3 vCPU-hours."]}}